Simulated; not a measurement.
{"series": "Loss of a proton from Ni(II) with n × pyrazole, at a net charge of +2", "what_changes": "the number of ligands, n", "about": "These values are gathered from the members' own records, and the series may have further members that aren't given here. A pair of members is compared in the methods that have both. The methods disagree on it if two put it in opposite orders, each by more than any stated margin, and it's otherwise too close to tell if one is within that margin. Signs are counted likewise. A percentage is null where the mean size is within the margin. Agreement between methods doesn't show that they're right.", "quantities": [{"quantity": "pKa, with 12 outer waters", "methods_and_checks": ["Single points in def2-TZVPD and SMD water, with any CCSD(T) in a local approximation (DLPNO) and near its basis limit, on B3LYP-D4's structures and vibrations of the lowest forms that a learned potential proposed, at 25 °C. Any CCSD(T) has ωB97M-V's outer waters. All methods share their arrangements, which scatter by about 6 kJ/mol a solute, so small differences between members may be chance. Against 183 pKa values of complexes and oxoacids that were measured, or follow from measured constants, ωB97M-V's values with 12 outer waters were 1.6 powers of ten off on average (26% of their mean size), with a mean error of −0.3. The other methods' average misses were: PBE0-D3(BJ) 2.2, r²SCAN-D4 2.6, CCSD(T) 2.1 (on 81). Between like-charged cases that differ only in the ion or the ligand, the 1548 changes were off by 55% of their measured mean size, and 90% of the 1221 of a power of ten or more had the right sign. Within one oxidation state, the 563 changes were off by 80% of their measured mean size, and 85% of the 362 of a power of ten or more had the right sign. The check of ωB97M-V, whose marks were 2 powers of ten, 50% and 85%, was missed. "], "members": [{"member": "n = 1", "note": "[Ni(C₃H₄N₂)(H₂O)₅]²⁺ ⇌ [Ni(C₃H₄N₂)(OH)(H₂O)₄]⁺ + H⁺.", "ωB97M-V": 8.8, "PBE0-D3(BJ)": 7.1, "r²SCAN-D4": 6.0}, {"member": "n = 2", "note": "[Ni(C₃H₄N₂)₂(H₂O)₄]²⁺ ⇌ [Ni(C₃H₄N₂)₂(OH)(H₂O)₃]⁺ + H⁺.", "ωB97M-V": 9.1, "PBE0-D3(BJ)": 7.0, "r²SCAN-D4": 5.9}], "agreement": {"margin": 0.5, "all methods": {"on_each_member's_sign": {"agree": 2, "disagree": 0}, "on_each_pair's_order": {"agree": 0, "disagree": 0, "too_close_to_tell": 1}}, "PBE0-D3(BJ) against ωB97M-V": {"on_each_member's_sign": {"agree": 2, "disagree": 0}, "on_each_pair's_order": {"agree": 0, "disagree": 0, "too_close_to_tell": 1}, "mean_difference": -1.9, "mean_absolute_difference_as_percent_of_the_mean_size": 21.2, "mean_absolute_difference_in_changes_between_members_as_percent_of_their_mean_size": null}, "r²SCAN-D4 against ωB97M-V": {"on_each_member's_sign": {"agree": 2, "disagree": 0}, "on_each_pair's_order": {"agree": 0, "disagree": 0, "too_close_to_tell": 1}, "mean_difference": -3.0, "mean_absolute_difference_as_percent_of_the_mean_size": 33.5, "mean_absolute_difference_in_changes_between_members_as_percent_of_their_mean_size": null}}}, {"quantity": "pKa, with no outer waters", "methods_and_checks": ["Single points in def2-TZVPD and SMD water, with any CCSD(T) in a local approximation (DLPNO) and near its basis limit, on B3LYP-D4's structures and vibrations of the lowest forms that a learned potential proposed, at 25 °C. Each species' form was chosen by ωB97M-V, allowing for outer waters, and so needn't be its lowest without them, or in another method. Against 184 pKa values of complexes and oxoacids that were measured, or follow from measured constants, ωB97M-V's values with no outer waters were 3.7 powers of ten off on average (61% of their mean size), with a mean error of −1.6. The other methods' average misses were: PBE0-D3(BJ) 3.7, r²SCAN-D4 3.6, LC-ωPBE-D3(BJ) 3.8, CCSD(T) 4.3 (on 98). Between like-charged cases that differ only in the ion or the ligand, the 1583 changes were off by 91% of their measured mean size, and 87% of the 1256 of a power of ten or more had the right sign. Within one oxidation state, the 564 changes were off by 118% of their measured mean size, and 85% of the 363 of a power of ten or more had the right sign. The check of ωB97M-V, whose marks were 2 powers of ten, 50% and 85%, was missed. "], "members": [{"member": "n = 1", "note": "[Ni(C₃H₄N₂)(H₂O)₅]²⁺ ⇌ [Ni(C₃H₄N₂)(OH)(H₂O)₄]⁺ + H⁺.", "ωB97M-V": 8.7, "PBE0-D3(BJ)": 11.1, "r²SCAN-D4": 9.4, "LC-ωPBE-D3(BJ)": 11.4}, {"member": "n = 2", "note": "[Ni(C₃H₄N₂)₂(H₂O)₄]²⁺ ⇌ [Ni(C₃H₄N₂)₂(OH)(H₂O)₃]⁺ + H⁺.", "ωB97M-V": 8.4, "PBE0-D3(BJ)": 10.5, "r²SCAN-D4": 9.0, "LC-ωPBE-D3(BJ)": 11.0}], "agreement": {"margin": 0.5, "all methods": {"on_each_member's_sign": {"agree": 2, "disagree": 0}, "on_each_pair's_order": {"agree": 0, "disagree": 0, "too_close_to_tell": 1}}, "PBE0-D3(BJ) against ωB97M-V": {"on_each_member's_sign": {"agree": 2, "disagree": 0}, "on_each_pair's_order": {"agree": 0, "disagree": 0, "too_close_to_tell": 1}, "mean_difference": 2.25, "mean_absolute_difference_as_percent_of_the_mean_size": 26.3, "mean_absolute_difference_in_changes_between_members_as_percent_of_their_mean_size": null}, "r²SCAN-D4 against ωB97M-V": {"on_each_member's_sign": {"agree": 2, "disagree": 0}, "on_each_pair's_order": {"agree": 0, "disagree": 0, "too_close_to_tell": 1}, "mean_difference": 0.65, "mean_absolute_difference_as_percent_of_the_mean_size": 7.6, "mean_absolute_difference_in_changes_between_members_as_percent_of_their_mean_size": null}, "LC-ωPBE-D3(BJ) against ωB97M-V": {"on_each_member's_sign": {"agree": 2, "disagree": 0}, "on_each_pair's_order": {"agree": 0, "disagree": 0, "too_close_to_tell": 1}, "mean_difference": 2.65, "mean_absolute_difference_as_percent_of_the_mean_size": 31.0, "mean_absolute_difference_in_changes_between_members_as_percent_of_their_mean_size": null}}}]}